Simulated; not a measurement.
{"formula": "Hf2PdGa", "space_group": "P4/mmm", "property": "relaxed structure and formation energy", "method": {"name": "r²SCAN", "program": "dft", "known_error": "On alloys and other crystals with few anions or none in our tests, it missed measured formation enthalpies by 0.05 eV per atom and volumes by 1.5% on average. Its competing phases and elements may have used any of our builds. Put on one zero, their energies agreed within 0.13 meV per atom in nine of ten, but about one magnetic run in fifty ended in another state."}, "notes": ["A learned potential took the relaxation's first steps, and DFT finished it. No distortion of lower symmetry was looked for, except any that an order of spins or orbitals brings, so the crystal may be unstable against one.", "The values with spin–orbit coupling rest on a further run, with no atom moved. All the others leave it out.", "The hull is built from a list of measured and predicted phases of these elements, in the same method. Most of those were relaxed by a learned potential and then loosely by DFT, which in a few left the potential's cell as it was.", "In our tests the cohesive energies of 22 transition metals missed by 0.4 eV per atom on average, and a compound carries its elements' errors in proportion.", "The states at the Fermi level are averaged over about 0.1 eV.", "The formation energy is relative to hcp Hf, fcc Pd (ferromagnetic in r²SCAN, unlike the real metal; the moments lower that metal by about 10 meV per Pd atom) and α-Ga.", "Our list of phases has no other structure of this formula, so none was compared."], "structure": {"cell": {"a": 3.039, "c": 7.739}, "sites": [["Hf", "2g", 0, 0, 0.2478], ["Pd", "1c", 0.5, 0.5, 0], ["Ga", "1d", 0.5, 0.5, 0.5]], "relaxed_in": "r²SCAN", "before_relaxation": {"source": "a calculated one from the Alexandria database", "space_group": "P4/mmm", "cell": {"a": 3.083, "c": 7.679}, "sites": [["Hf", "2g", 0, 0, 0.2465], ["Pd", "1c", 0.5, 0.5, 0], ["Ga", "1d", 0.5, 0.5, 0.5]]}}, "values": {"formation_energy_eV_per_atom": -0.518, "energy_above_hull_meV_per_atom": 127, "cohesive_energy_eV_per_atom": 5.43, "band_gap_eV": 0.0, "states_at_fermi_level_per_eV_per_atom": 0.62, "unenhanced_sommerfeld_coefficient_mJ_per_K2_per_mol_of_atoms": 1.47, "density_g_per_cm3": 12.38, "volume_Å3_per_atom": 17.87, "magnetic_order": "none", "formation_energy_with_spin_orbit_eV_per_atom": -0.517, "band_gap_with_spin_orbit_eV": 0.0, "states_at_fermi_level_with_spin_orbit_per_eV_per_atom": 0.61, "dimensions_of_bonding": 3, "is_polar": false, "nearest_neighbours_Å": {"Hf–Pd": 2.88, "Hf–Ga": 2.9}, "neighbours": {"Hf": "4 Pd at 2.88 Å, 4 Ga at 2.90 Å and 4 Hf at 3.04 Å [cuboctahedron]", "Pd": "8 Hf at 2.88 Å and 4 Pd at 3.04 Å [cuboctahedron]", "Ga": "8 Hf at 2.90 Å and 4 Ga at 3.04 Å [cuboctahedron]"}, "shortest_distances_of_other_pairs_Å": {"Pd–Ga": 3.87}, "lowest_mixture_of_other_formulas": [{"formula": "Hf5Ga3", "space_group": "P6_3/mcm", "share_of_atoms": 0.4, "formation_energy_eV_per_atom": -0.513, "structure_is_from": "the Materials Project"}, {"formula": "Hf3Pd5", "space_group": "P4/mmm", "share_of_atoms": 0.4, "formation_energy_eV_per_atom": -0.797, "structure_is_by_analogy": true}, {"formula": "HfGa", "space_group": "I4_1/amd", "share_of_atoms": 0.2, "formation_energy_eV_per_atom": -0.604, "structure_is_by_analogy": true}], "energy_above_that_mixture_meV_per_atom": 127}, "notes_on_the_results": {"notes": ["The HfGa in the mixture lies 29 meV per atom below a measured form, which is in space group Pbcm (COD 1522450).", "No lower state came from starting with parallel or opposed spins."]}, "run_times": {"relaxation_and_ground_state": ["The learned potential PET-MAD, first guess at the structure, which DFT may not use (4 atoms): 11 s on 4 vCPUs (AMD EPYC).", "r²SCAN single point, 12 runs: from 6 s (4 atoms, 432 k-points, light settings) to 26 s (8 atoms, 256 k-points, spin-polarised, light settings) on 4 vCPUs (Intel Xeon), summing to 2.8 min.", "r²SCAN relaxation (4 atoms, 576 k-points, 4 steps): 14 s on 4 vCPUs (Intel Xeon).", "r²SCAN relaxation (4 atoms, 2,904 k-points, 4 steps): 6 s on 16 vCPUs (AMD EPYC).", "r²SCAN single point with band energies (4 atoms, 588 k-points, bands at 270 k-points): 17 s on 4 vCPUs (Intel Xeon).", "r²SCAN single point with density of states (4 atoms, 2,000 k-points): 20 s on 4 vCPUs (Intel Xeon).", "r²SCAN+SOC single point with density of states (4 atoms, 2,000 k-points): 9 s on 16 vCPUs (AMD EPYC).", "Together these used 19 vCPU-minutes."]}}